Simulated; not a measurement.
{"formula": "Y2CoGe2", "space_group": "C2/m", "property": "orbital make-up of the electronic states", "method": {"name": "r²SCAN, with Löwdin's projections of the states", "program": "our DFT code", "known_error": "In our tests on 61 crystals, our DFT code and VASP agreed within 0.05 eV on a centre and 1 point on a share nine times in ten, but another choice of orbitals often changes a share by 10 to 60% of itself, and typically moves a centre by 0.1 eV, or by 0.3 for an early metal's d and 0.7 for a metal's p."}, "notes": ["Our DFT code projects the states on free atoms' orbitals, made orthogonal by Löwdin's method, and our own script averages over energy, so counts and shares are approximate.", "A shell's centre is the mean energy of the middle 80% of its filled states, over all its element's atoms, and its marks are the means around their 10% and 90% points. Its count includes its share of the bonds, so a formally empty shell has one too.", "Energies are from the Fermi level, and states are counted down to −12 eV, or −17 for Y 4d, Ge 4s and Ge 4p. A shell may have gaps between its marks, so its centre is a mean and needn't be a level. Weight in a distant band can pull a mark far out, and the centre too.", "Densities of states are of both spins, and are converged to about 5%, except beside narrow peaks and in dips. Those at the Fermi level are averaged over about 0.1 eV, so beside a steep edge they take in its tail.", "The rest of the states lies in shells that aren't named, such as most elements' outer s, or in no orbital, as between the atoms. Most metals' empty p shells aren't projected on, so their neighbours' counts and shares take in part of that weight.", "The d shell of Y is wide enough to take in part of the neighbours' states, so its weight in the filled states and at the Fermi level can be too high.", "The remaining notes are on the crystal's structure and ground state.", "r²SCAN puts the magnetic metals Cr, Fe and Co too low in energy beside many of their compounds, so one that has been made can seem unstable, most of all where that element is among its competing phases.", "r²SCAN can give a metal moments that are too large, or that the real one lacks, and can choose the wrong order."], "structure": {"cell": {"a": 10.502, "b": 4.217, "c": 10.232, "beta": 118.97}, "sites": [["Y", "4i", 0.0044, 0, 0.3311], ["Y", "4i", 0.1856, 0, 0.1035], ["Co", "4i", 0.2738, 0, 0.6287], ["Ge", "4i", 0.3468, 0, 0.431], ["Ge", "4i", 0.4908, 0, 0.1277]], "relaxed_in": "r²SCAN", "starting_structure": "a calculated one, made by putting other elements into a structure from the Materials Project or the Crystallography Open Database and relaxing it with the learned potential PET-OMat"}, "values": {"filled_shells": {"Y 4d": {"electrons_per_atom": 2.1, "centre_eV": -2.28, "lower_mark_eV": -7.3, "upper_mark_eV": -0.4}, "Co 3d": {"electrons_per_atom": 7.9, "centre_eV": -1.89, "lower_mark_eV": -3.4, "upper_mark_eV": -0.6}, "Ge 4s": {"electrons_per_atom": 1.4, "centre_eV": -8.87, "lower_mark_eV": -10.1, "upper_mark_eV": -5.8}, "Ge 4p": {"electrons_per_atom": 3.1, "centre_eV": -2.79, "lower_mark_eV": -5.0, "upper_mark_eV": -1.0}}, "states_at_the_fermi_level_per_eV_per_atom": 0.54, "mean_states_per_eV_per_atom_in_ranges_from_the_fermi_level": {"−1.5 to 0 eV": 0.8, "−0.3 to 0 eV": 0.6, "0 to 0.3 eV": 0.47, "0 to 1.5 eV": 0.55}, "shares_at_the_fermi_level_percent": {"Y 4d": 44, "Co 3d": 38, "Ge 4p": 13, "Ge 4s": 1, "the rest": 5}, "states_at_the_fermi_level_per_eV_per_atom_of_its_element": {"Y 4d": 0.59, "Co 3d": 1.02, "Ge 4s": 0.013, "Ge 4p": 0.17}}, "ground_state": {"method": "r²SCAN", "program": "our DFT code", "energy_above_hull_meV_per_atom": 16, "magnetic_order": "ferromagnetic"}, "notes_on_the_results": {"notes": ["Within 1.5 eV of the Fermi level the density of states, per eV and atom and averaged over about 0.1 eV, is highest (1.37) at −0.90 eV. It stays above half of that from −1.28 to −0.63 eV. Within 1.5 eV of the Fermi level it is lowest (0.44) at +0.20 eV."]}, "run_times": {"this_property": ["Our DFT code, r²SCAN single point with density of states (10 atoms, 9×9×9 k-mesh, 17×17×17 k-mesh for the density of states, spin-polarised): 3.5 min on 16 vCPUs (AMD EPYC)."]}}